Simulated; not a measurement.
{"conductor": "RuAl (CsCl type)", "boundary": "Σ3 (111)[1-10] symmetric tilt boundary", "disorientation_deg": 60.0, "guest": "Cl in place of Al", "series": ["The resistance that guests add to the Σ3 (111)[1-10] symmetric tilt boundary of RuAl (CsCl type)", "The resistance that Cl adds to conductors' grain boundaries"], "method": "Landauer transmission at zero bias between two semi-infinite perfect crystals, from plane-wave PAW DFT in our DFT code, in r²SCAN, PBEsol and LAK (the meta-GGA of Lebeda, Aschebrock and Kümmel), all on one structure. The junction's potential comes from a slab of 55 atoms, with about 15 Å or more of each crystal, k-points that span 38 Å or more, a Gaussian smearing of 0.1 eV and no search for lower electronic states. Each crystal's potential comes from a bulk run of its own. The plane waves fade out smoothly around 450 eV in r²SCAN, 390 eV in PBEsol and 570 eV in LAK. The conductance per area, G, is averaged over the electrons' energies at 300 K, with the atoms at rest, and is summed over 1,379 inequivalent k-points in r²SCAN, which the program refined. With G₁ and G₂ the perfect crystals' ballistic conductances, the specific resistance is 1/G − (1/G₁ + 1/G₂)/2, a formula that takes the arriving electrons' directions to be randomised. 1 fΩ m² is 10⁻¹⁵ Ω m². Those sizes and methods are of the cell with 6.49 guests per nm². The clean boundary has the same cutoffs, in its own repeat.", "structure_found_by": "The clean boundary is flat, ordered and at 0 K. 1,140 trials on interatomic potentials, ranked by the learned potential PET-MAD, proposed its forms, at the crystal's own composition. r²SCAN relaxed the best in a periodic bicrystal, whose boundaries are about 12 Å apart, and this is the lowest that ended soundly, or the simplest that ties with it. It was then set between two perfect crystals at r²SCAN's lattice, which were held at the offset of that bicrystal's grains, and r²SCAN relaxed the 19 Å between them again, in a slab with about 7 Å or more of each. At 1.62 guests per nm², a learned potential proposed the guest's sites, r²SCAN relaxed 2 of them, and the lowest sound one was taken. Each denser cell starts from that site in a smaller repeat, with no new search, so it needn't be the lowest form at its coverage, and whether it would form wasn't calculated. Every cell was relaxed as a bicrystal with guests at one of its two boundaries, whose grains could part and slide, and then between perfect crystals as the clean one was. The guests are an ordered array, and not a random one. The dilute guest had no moment over 0.1 μB, so no cell has spin.", "tests": "On 15 ordered grain boundaries in 11 conductors, 25 Å of each crystal in the slab changed the resistance by at most 0.5%. Relaxing a region about 10 Å thicker around each of those boundaries changed its resistance by at most 2%. As a second code, SIESTA with TBtrans repeated 200 of our smaller ordered boundaries in PBEsol, on the same structures and by the same formula. Of those, 95 had a guest, and 183 were drawn at random. It gave no result on 2 more. Our DFT code's whole resistance differed from SIESTA's by a median 1.3%, and by at most 20%. In seven null tests, in which the guest was the host's own atom in a shaken supercell, the resistance came within 1.5% of the clean boundary's, and our margin for a real change is twice that. Without the refined run, what the guests add in the main method moved by a median 0.2% of the clean boundary's resistance, and by at most 3%, in 51 cells of 19 cases. A null test at copper's coherent twin was then 3.6% off, so without that run the margin is 7% at a boundary that reflects under a tenth.", "lab_check": "We found no usable measurement of what a known amount of an impurity adds to a boundary's resistance. On elemental metals' clean boundaries this method missed its lab check, as in earlier studies, since real polycrystals resisted up to several times as much.", "the_dilute_site": {"about": "In r²SCAN, PBEsol and RPBE, on r²SCAN's structures, scaled to each method's lattice, at a fixed length and at 0 K. A negative energy favours the boundary over the guest's lowest such site in the bulk. In 20 tests, twice the area moved such an energy by about 0.04 eV on average (3 to 6% of the mean size), and by 0.2 eV at most. The lab check above isn't of these energies.", "sort": "in place of Al", "distance_from_the_boundary's_plane_A": 2.04, "segregation_energy_eV": {"r²SCAN": -1.01, "PBEsol": -0.96, "RPBE": -1.0}}, "by_coverage": [{"guests_per_nm2": 1.62, "guests'_spacing_along_their_rows_and_between_those_A": [8.4, 7.3], "doubts": ["Some of these results are doubtful; see the notes after them."], "results": {"r²SCAN": {"specific_resistance_fOhm_m2": 1.55, "conductance_per_fOhm_m2": 0.4413, "perfect_crystal's_ballistic_conductance_per_fOhm_m2": 1.39, "percent_of_channels_reflected": 68.2, "program's_estimate_of_the_k_sum's_error_in_the_conductance_percent": 0.7}, "PBEsol": {"specific_resistance_fOhm_m2": 1.51, "conductance_per_fOhm_m2": 0.4474, "perfect_crystal's_ballistic_conductance_per_fOhm_m2": 1.38, "percent_of_channels_reflected": 67.6, "program's_estimate_of_the_k_sum's_error_in_the_conductance_percent": 0.5}, "LAK": {"specific_resistance_fOhm_m2": 1.6, "conductance_per_fOhm_m2": 0.4308, "perfect_crystal's_ballistic_conductance_per_fOhm_m2": 1.39, "percent_of_channels_reflected": 68.9, "program's_estimate_of_the_k_sum's_error_in_the_conductance_percent": 0.8}}, "clean_boundary's_specific_resistance_fOhm_m2": {"r²SCAN": 1.5, "PBEsol": 1.5, "LAK": 1.53}, "added_resistance_fOhm_m2": {"r²SCAN": 0.04, "PBEsol": 0.02, "LAK": 0.07}, "added_as_percent_of_the_clean": {"r²SCAN": 3, "PBEsol": 1, "LAK": 5}, "agreement": "The change is within our margin of 3% in some of the methods.", "in_r²SCAN": {"guest's_neighbours_within_1.25_times_its_shortest_bonds_A": {"Ru": [2.36, 2.45, 2.45, 2.45, 2.57, 2.57, 2.57]}, "widening_over_the_clean_boundary_A": 0.02, "grains'_slide_from_the_start_A": 0.0, "largest_change_in_a_distance_under_3.5_A_from_the_start_A": 0.03, "guest's_Bader_charge_e": -0.53}, "notes_on_the_results": {"doubts": ["In r²SCAN and PBEsol and LAK this cell or the clean one lacks the second, refined self-consistent run, so their difference is less sure."]}}, {"guests_per_nm2": 3.24, "guests'_spacing_along_their_rows_and_between_those_A": [4.2, 7.3], "doubts": ["Some of these results are doubtful; see the notes after them."], "results": {"r²SCAN": {"specific_resistance_fOhm_m2": 1.57, "conductance_per_fOhm_m2": 0.4362, "perfect_crystal's_ballistic_conductance_per_fOhm_m2": 1.39, "percent_of_channels_reflected": 68.5, "program's_estimate_of_the_k_sum's_error_in_the_conductance_percent": 0.7}, "PBEsol": {"specific_resistance_fOhm_m2": 1.53, "conductance_per_fOhm_m2": 0.445, "perfect_crystal's_ballistic_conductance_per_fOhm_m2": 1.38, "percent_of_channels_reflected": 67.9, "program's_estimate_of_the_k_sum's_error_in_the_conductance_percent": 0.7}, "LAK": {"specific_resistance_fOhm_m2": 1.63, "conductance_per_fOhm_m2": 0.4256, "perfect_crystal's_ballistic_conductance_per_fOhm_m2": 1.39, "percent_of_channels_reflected": 69.3, "program's_estimate_of_the_k_sum's_error_in_the_conductance_percent": 0.6}}, "clean_boundary's_specific_resistance_fOhm_m2": {"r²SCAN": 1.5, "PBEsol": 1.5, "LAK": 1.53}, "added_resistance_fOhm_m2": {"r²SCAN": 0.07, "PBEsol": 0.03, "LAK": 0.1}, "added_as_percent_of_the_clean": {"r²SCAN": 4, "PBEsol": 2, "LAK": 7}, "agreement": "The change is within our margin of 3% in some of the methods.", "in_r²SCAN": {"guest's_neighbours_within_1.25_times_its_shortest_bonds_A": {"Ru": [2.31, 2.32, 2.36, 2.39, 2.64, 2.83, 2.86], "Al": [2.86]}, "widening_over_the_clean_boundary_A": 0.05, "grains'_slide_from_the_start_A": 0.02, "largest_change_in_a_distance_under_3.5_A_from_the_start_A": 0.18, "guest's_Bader_charge_e": -0.52}, "notes_on_the_results": {"doubts": ["In r²SCAN and PBEsol and LAK this cell or the clean one lacks the second, refined self-consistent run, so their difference is less sure.", "An atom moved by 0.3 Å in the last relaxation, so this form differs from the bicrystal's."]}}, {"guests_per_nm2": 6.49, "guests'_spacing_along_their_rows_and_between_those_A": [4.2, 3.7], "doubts": ["Some of these results are doubtful; see the notes after them."], "results": {"r²SCAN": {"specific_resistance_fOhm_m2": 2.13, "conductance_per_fOhm_m2": 0.3504, "perfect_crystal's_ballistic_conductance_per_fOhm_m2": 1.39, "percent_of_channels_reflected": 74.8, "program's_estimate_of_the_k_sum's_error_in_the_conductance_percent": 0.7}, "PBEsol": {"specific_resistance_fOhm_m2": 1.96, "conductance_per_fOhm_m2": 0.3726, "perfect_crystal's_ballistic_conductance_per_fOhm_m2": 1.39, "percent_of_channels_reflected": 73.1, "program's_estimate_of_the_k_sum's_error_in_the_conductance_percent": 0.8}, "LAK": {"specific_resistance_fOhm_m2": 2.29, "conductance_per_fOhm_m2": 0.3319, "perfect_crystal's_ballistic_conductance_per_fOhm_m2": 1.39, "percent_of_channels_reflected": 76.1, "program's_estimate_of_the_k_sum's_error_in_the_conductance_percent": 0.8}}, "clean_boundary's_specific_resistance_fOhm_m2": {"r²SCAN": 1.5, "PBEsol": 1.5, "LAK": 1.53}, "added_resistance_fOhm_m2": {"r²SCAN": 0.63, "PBEsol": 0.46, "LAK": 0.76}, "added_as_percent_of_the_clean": {"r²SCAN": 42, "PBEsol": 31, "LAK": 50}, "agreement": "All 3 methods with a value have it raise the resistance, by 31% to 50%.", "in_r²SCAN": {"guest's_neighbours_within_1.25_times_its_shortest_bonds_A": {"Ru": [2.24, 2.29, 2.29, 2.41, 2.82, 2.82], "Al": [2.71]}, "widening_over_the_clean_boundary_A": 0.12, "grains'_slide_from_the_start_A": 0.43, "largest_change_in_a_distance_under_3.5_A_from_the_start_A": 0.51, "guest's_Bader_charge_e": -0.55}, "notes_on_the_results": {"doubts": ["From its start at the searched site the grains slid by 0.4 Å, and neighbours' distances changed by up to 0.5 Å. So the boundary has changed its form, and the added resistance includes that.", "In r²SCAN and PBEsol and LAK this cell or the clean one lacks the second, refined self-consistent run, so their difference is less sure."]}}], "the_boundary": {"about": "In r²SCAN, for the clean boundary in the periodic bicrystal. A bond joins unlike atoms within 3.23 Å. An atom is disturbed if its neighbours lie, as a root mean square, over a tenth of the shortest bond from their places in either grain.", "lattice_constants_A": [2.983, 2.983, 2.983], "energy_J_m2": 1.557, "excess_volume_A3_per_A2": 0.43, "repeat's_area_A2": 15.4, "the_boundary's_plane_is": "a mirror", "disturbed_atoms_per_nm2": 32.4, "net_bonds_missing_per_nm2": 13.0, "shortest_distances_A": {"bicrystal": {"Al–Al": 2.92, "Al–Ru": 2.49, "Ru–Ru": 2.32}, "bulk": {"Al–Al": 2.98, "Al–Ru": 2.58, "Ru–Ru": 2.98}}}, "structure_at_6.49_guests_per_nm2": {"guest's_place_among_the_atoms_between_counted_from_0": 8, "repeat_in_the_plane_A": [[4.2186, 0.0, 0.0], [2.1093, 3.6535, 0.0]], "lower_crystal": {"fills_the_heights_below_A": 3.217, "vectors_A": [[-2.1093, 3.6535, 0.0], [-4.2186, 0.0, 0.0], [-2.1093, 1.2178, 1.7223]], "atoms_A": [["Ru", 2.109, 0.002, 6.231], ["Al", 2.109, 0.002, 8.815]]}, "atoms_between_A": [["Al", 2.108, 0.003, 3.643], ["Ru", 2.109, 2.438, 4.511], ["Al", 4.218, 1.22, 5.387], ["Ru", 2.111, 0.001, 6.232], ["Al", 2.106, 2.44, 7.079], ["Ru", 4.197, 1.232, 8.087], ["Al", 2.111, 0.001, 8.656], ["Ru", 1.964, 2.522, 9.83], ["Cl", 4.572, 1.016, 10.459], ["Ru", 2.112, 0.0, 11.402], ["Al", 2.397, 2.272, 12.661], ["Ru", 4.586, 3.444, 13.745], ["Al", 4.587, 1.008, 14.543], ["Ru", 2.495, 2.216, 15.257], ["Al", 4.604, 3.434, 16.338], ["Ru", 4.6, 1.0, 17.098], ["Al", 2.49, 2.219, 17.944], ["Ru", 4.598, 3.437, 18.856], ["Al", 4.597, 1.003, 19.685], ["Ru", 2.487, 2.221, 20.559], ["Al", 4.594, 3.44, 21.431]], "upper_crystal": {"fills_the_heights_above_A": 21.85, "vectors_A": [[2.1093, -3.6535, 0.0], [4.2186, 0.0, 0.0], [2.1093, -1.2178, 1.7223]], "atoms_A": [["Ru", 2.483, -0.213, 18.836], ["Al", 2.483, -0.213, 21.42]]}}, "run_times": ["r²SCAN relaxation between two leads, in our DFT code, 2 runs (37 atoms): 12 to 118 s each on 16 vCPUs (AMD EPYC, Intel Xeon 6975P-C).", "r²SCAN relaxation of a bicrystal and its third vector, in our DFT code, 2 runs (112 atoms): 30 to 54 s each on 32 vCPUs (AMD EPYC, Intel Xeon).", "r²SCAN relaxation between two leads, in our DFT code, 2 runs (74 to 148 atoms): 168 to 344 s each on 32 vCPUs (AMD EPYC 9755).", "r²SCAN transmission in our DFT code, 2 runs (110 to 220 atoms): 877 to 4,990 s each on 32 vCPUs (AMD EPYC, AMD EPYC 9755).", "PBEsol transmission in our DFT code, 2 runs (110 to 220 atoms): 1,207 to 7,550 s each on 32 vCPUs (AMD EPYC 9755, Intel Xeon).", "LAK transmission in our DFT code, 2 runs (110 to 220 atoms): 1,086 to 8,377 s each on 32 vCPUs (AMD EPYC, Intel Xeon).", "r²SCAN transmission in our DFT code, 2 runs (55 atoms): 186 to 1,002 s each on 16 vCPUs (Intel Xeon, Intel Xeon 6975P-C).", "PBEsol transmission in our DFT code, 2 runs (55 atoms): 156 to 758 s each on 16 vCPUs (Intel Xeon 6975P-C).", "LAK transmission in our DFT code, 2 runs (55 atoms): 338 to 893 s each on 16 vCPUs (AMD EPYC, Intel Xeon).", "r²SCAN relaxation of a bicrystal and its third vector, in our DFT code, 4 runs (28 to 56 atoms): 13 to 145 s each on 16 vCPUs (AMD EPYC, Intel Xeon)."]}